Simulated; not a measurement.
{"formula": "Au5ZnSb", "space_group": "P4/mmm", "property": "optical response and colour of a metal", "method": {"name": "r²SCAN", "program": "dft", "known_error": "In our tests on 21 metals, its reflectance near 633 nm missed the measured one by 4 percentage points in the median, but by 19 to 28 in copper, TiN and AuAl₂, and in an earlier test by 38 in VN."}, "notes": ["The spectrum is that of independent particles, without local fields or spin–orbit coupling. The free electrons' damping isn't calculated, but taken as 0.1 eV. The transitions between bands are smeared by 0.1 eV, and their lifetimes, which would smooth peaks and dips, are left out.", "A reflectance is a flat surface's at normal incidence, and the colour is that of its mirror reflection in daylight. They and ε are means over polarisations. The film is free-standing and has that mean ε, and the sunlight is AM1.5G. The sphere is far smaller than the wavelength, and a value for a range is a mean over photon energy.", "r²SCAN puts the filled d bands of Au too high, so any transitions from them begin too low, in a true metal by some tenths of an eV.", "The lowest plasmon is taken as the first energy at which ε₁ rises through zero with an ε₂ under 2, or under 5 if that zero is sharp."], "structure": {"cell": {"a": 4.035, "c": 8.278}, "sites": [["Au", "1a", 0, 0, 0], ["Au", "4i", 0, 0.5, 0.2472], ["Zn", "1c", 0.5, 0.5, 0], ["Sb", "1b", 0, 0, 0.5]], "relaxed_in": "r²SCAN", "starting_structure": "a calculated one from the Alexandria database"}, "values": {"unscreened_plasma_energy_of_free_electrons_eV": 7.0, "least_unscreened_plasma_energy_over_polarisations_eV": 6.8, "polarisation_of_plasmon_and_onset": "none, as they are those of the mean ε", "lowest_plasmon_eV": null, "interband_onset_eV": null, "reflectance_percent": {"450 nm": 67, "550 nm": 72, "633 nm": 76, "650 nm": 77}, "permittivity_at_633_nm": {"ε1": -16, "ε2": 12}, "interband_ε2": {"0.5 eV": 121, "0.75 eV": 88, "1 eV": 39, "1.25 eV": 24, "1.5 eV": 15, "2 eV": 12, "3 eV": 6.4, "5 eV": 4.9}, "plasmonic_quality_−ε1/ε2_at_633_nm": 1.3, "colour_CIELAB": {"L*": 88, "a*": 0, "b*": 5, "C*": 5}, "sunlight_absorbed_by_an_opaque_piece_percent": 21, "daylight_through_a_10_nm_film_percent": 29, "width_of_hyperbolic_range_eV": 0.0, "absorption_of_a_small_sphere_in_water_um2_per_um3": {"400 to 700 nm": 20, "700 to 1350 nm": 2.0}, "mean_interband_ε2_from_800_to_2500_nm": 53}, "ground_state": {"method": "r²SCAN", "program": "dft", "energy_above_hull_meV_per_atom": 79, "magnetic_order": "none"}, "notes_on_the_results": {"notes": ["The free electrons' plasma energy is 7.00 eV (6.8 across c and 7.4 along c). The mean ε₁ first rises through zero at 9.36 eV, but with an ε₂ of 2.4 that is too damped to count as a plasmon. With such a loss a zero counts only if its width is under a fifth of its energy, and this one's width is 6.58 eV. The mean ε has no plasmon up to 22 eV.", "The mean ε₂ of the transitions between bands is already over 1 at 0.3 eV, the lowest energy that is looked at, so no onset is given.", "At 633 nm, depending on the polarisation, it reflects 73% across c and 82% along c, a contrast of 9 points.", "The absorption of a small sphere of it in water has no strong, clear peak between 0.5 and 5 eV, but rises to 99 μm² per μm³ by 5 eV. The sphere's plasmon needs ε₁ near −3.5 and a small ε₂."]}, "run_times": {"this_property": ["r²SCAN single point with independent-particle optics (7 atoms, 432 k-points, 104 bands, k·p interpolation between the k-points): 64 s on 4 vCPUs (AMD EPYC)."]}}